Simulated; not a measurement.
{"formula": "CsFe(SeO4)2", "space_group": "P-3m1", "property": "electric field gradients and quadrupole couplings", "method": {"name": "r²SCAN+U (U = 2.5 eV on Fe)", "program": "dft", "known_error": "In our tests on 74 crystals, none a known magnet or with a U, 83 quadrupole couplings lay typically 10% from the measured ones, but small ones can be far off, and in four salts with nearly degenerate d orbitals Fe's Mössbauer splittings were mostly 1.6 to 3 times too large."}, "notes": ["The gradients are for atoms at rest. Vzz is the tensor's principal value of largest size. A coupling is the size of eQVzz/h, for the isotope's tabulated quadrupole moment Q (Stone, IAEA, INDC(NDS)-0833, 2021). A site's number counts its element's sites in the structure's order.", "The gradients are those of the magnetic state, whose order, uneven filling of the orbitals or slight distortion can give a site a gradient or an asymmetry that the structure's symmetry forbids. Where it makes a site's atoms differ, the largest is given. An NQR line leaves out the hyperfine field of that order, which would split it.", "The remaining notes are on the crystal's structure and ground state.", "In our tests on oxides, the gap in r²SCAN with a U missed measured ones by 0.5 eV on average, and was about as often too wide as too narrow.", "r²SCAN+U can choose the wrong magnetic order, or give one to a crystal that really has none."], "caution": "The crystal's structure or ground state is in some doubt; see the notes after the results.", "values": {"sites": {"Cs": {"Vzz_1e21_V_per_m2": 2.66, "asymmetry": 0.01, "isotope": "133Cs", "quadrupole_coupling_size_MHz": 0.221, "highest_NQR_line_MHz": 0.047}, "Fe": {"Vzz_1e21_V_per_m2": 0.89, "asymmetry": 0.0}, "Se": {"Vzz_1e21_V_per_m2": -7.69, "asymmetry": 0.02}, "O1": {"Vzz_1e21_V_per_m2": 18.4, "asymmetry": 0.0, "Vzz_axis": "along c (towards a neighbouring Se)", "isotope": "17O", "quadrupole_coupling_size_MHz": 11.4, "highest_NQR_line_MHz": 3.41}, "O2": {"Vzz_1e21_V_per_m2": 17.9, "asymmetry": 0.05, "Vzz_axis": "towards a neighbouring Se", "isotope": "17O", "quadrupole_coupling_size_MHz": 11.1, "highest_NQR_line_MHz": 3.33}}}, "structure": {"cell": {"a": 5.412, "c": 8.556}, "sites": [["Cs", "1a", 0, 0, 0], ["Fe", "1b", 0, 0, 0.5], ["Se", "2d", "1/3", "2/3", 0.295], ["O", "2d", "1/3", "2/3", 0.1063], ["O", "6i", 0.1672, 0.8328, 0.3569]], "relaxed_in": "r²SCAN+U (U = 2.5 eV on Fe)", "starting_structure": "a calculated one from the Materials Cloud three-dimensional crystals database, as copied in the data set Massive Atomic Diversity"}, "ground_state": {"method": "r²SCAN+U", "program": "dft", "energy_above_hull_meV_per_atom": 46, "magnetic_order": "antiferromagnetic"}, "notes_on_the_results": {"notes": ["By Löwdin's projections, O1's p orbital along the axis of Vzz holds 1.34 electrons, and the two across it 1.78 each on average; O2's p orbital along the axis of Vzz holds 1.41 electrons, and the two across it 1.82 each on average. These counts move charge from anions to cations, so they compare only between sites with like neighbours, and to about 0.03 electron. In our tests such counts followed large changes of a gradient, but not always those of about 10%.", "The remaining notes are on the crystal's structure and ground state.", "The crystal lies 46 meV per atom above another structure of this formula, one from Alexandria in space group R-3.", "A non-collinear magnetic order, of which none was calculated, is likely to be lower."]}, "run_times": {"this_property": ["r²SCAN+U single point with electric field gradients (24 atoms, 120 k-points, spin-polarised): 35 s on 16 vCPUs (AMD EPYC).", "r²SCAN+U single point (24 atoms, 120 k-points, spin-polarised): 35 s on 16 vCPUs (AMD EPYC).", "Together these used 19 vCPU-minutes."]}}